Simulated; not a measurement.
{"formula": "BaAl4O7", "space_group": "Pnma", "property": "core-level binding energy in X-ray photoemission", "of": {"line": "O 1s"}, "method": {"name": "HSE06 without the valence electrons' spin–orbit coupling, with a core electron taken out of one atom in a supercell of 96 atoms, and the valence electrons relaxed (ΔSCF)", "program": "dft", "known_error": "In our tests without moments, this calculation in HSE06 missed 25 measured lines of B to Ti by 0.45 eV on average, mostly on the low side."}, "notes": ["The hole leaves the supercell charged. The DFT code adds 0.66 eV for its periodic images, with the electrons' permittivity of 2.8 that it gives in r²SCAN.", "Counted from the valence band's top, an energy tells as much of that top as of the atom's charge, and a spectrum that is counted from the Fermi level would lie higher.", "The sites of O are numbered as the structure lists them, and a value without a site is the mean over its atoms.", "The energies are the calculation's own, with no measured line to set their scale. In the supercell, the DFT code's search for a lower state of the electrons was off. Satellites, vibrations and surfaces are left out.", "The remaining notes are on the crystal's structure and ground state.", "The gap in r²SCAN is typically 20 to 30% too narrow, by our tests."], "caution": "The crystal's structure or ground state is in some doubt; see the notes after the results.", "values": {"binding_energy_from_the_valence_band_top_eV": 527.0, "binding_energy_from_the_valence_band_top_by_site_eV": {"O1": 526.55, "O2": 526.73, "O3": 526.62, "O4": 527.87}, "counted_from": "the valence band's top"}, "structure": {"cell": {"a": 10.263, "b": 12.891, "c": 4.898}, "sites": [["Ba", "4c", 0.1663, 0.25, 0.2266], ["Al", "8d", 0.0922, 0.6319, 0.2937], ["Al", "8d", 0.1569, 0.0016, 0.7997], ["O", "4c", 0.3384, 0.25, 0.7082], ["O", "8d", 0.0693, 0.1162, 0.8025], ["O", "8d", 0.1097, 0.6134, 0.6454], ["O", "8d", 0.1899, 0.5312, 0.1453]], "relaxed_in": "r²SCAN", "starting_structure": "a calculated one from the Materials Project"}, "ground_state": {"method": "r²SCAN", "program": "dft", "energy_above_hull_meV_per_atom": 40, "magnetic_order": "none"}, "notes_on_the_results": {"notes": ["The same calculation in plain r²SCAN gives a mean of 528.49 eV. Part of that difference is the core's own, and alike in all of the element's crystals.", "The remaining notes are on the crystal's structure and ground state.", "The crystal's relaxation began in space group Pmc2_1 with 48 atoms in the primitive cell, and ended within 0.03 Å of the higher symmetry of space group Pnma.", "Another structure of this formula, one built by analogy with a form of SrAl₄O₇, in space group C2/c, lies 23 meV per atom below the crystal."]}, "run_times": {"this_property": ["HSE06 single point (48 atoms, 8 k-points): 1.8 min on 16 vCPUs (AMD EPYC).", "r²SCAN DFPT permittivity and Born charges with their ground state (48 atoms, 16 k-points): 1.9 min on 16 vCPUs (AMD EPYC).", "pydefect, image-charge correction: 2 s on 4 vCPUs (Intel Xeon).", "HSE06 ΔSCF core-level binding energy from a ground state and a spin-polarised core-hole run, 4 runs (96 atoms, 4 k-points): 26 to 33 min each on 32 vCPUs (AMD EPYC), summing to 2.0 h.", "r²SCAN single point (48 atoms, 8 k-points): 22 s on 4 vCPUs (AMD EPYC).", "r²SCAN ΔSCF core-level binding energy from a ground state and a spin-polarised core-hole run, 4 runs (96 atoms, 4 k-points): 40 to 60 s each on 16 vCPUs (AMD EPYC), summing to 3.2 min.", "Together these used 65 vCPU-hours."]}}